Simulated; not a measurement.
{"material": "Si₀.₆₈₇₅Ge₀.₃₁₂₅/Si₀.₉₃₇₅Sn₀.₀₆₂₅ on Si(001)", "family": "junctions of silicon, germanium and tin", "design": {"substrate": "Si", "face": "001", "first": "Si0.6875Ge0.3125", "second": "Si0.9375Sn0.0625"}, "junction": "Si₀.₆₈₇₅Ge₀.₃₁₂₅/Si₀.₉₃₇₅Sn₀.₀₆₂₅ on Si(001)", "substrate": "Si", "face": "001", "method": "VASP. Each layer is strained to the substrate's lattice and relaxed in r²SCAN+rVV10. Its band edges are HSE06's, plus the shift that spin–orbit coupling gives the valence edge in r²SCAN. A superlattice of the two, relaxed in r²SCAN, lines them up. An alloy's conduction edge is the centre of its lowest unfolded valley. Its valence edge comes from the centre of its cell's three top levels, split again by the standard three-band formula, with its parents' calculated splitting under this strain and the cell's own strength of spin–orbit coupling.", "check_against_measurements": {"summary": "Against 19 measured junctions on (001), the barrier for holes missed by 0.10 eV on average, which passed narrowly. Most were measured by only one laboratory each, 17 have pure silicon as one side, and only three differ in tin, by up to 10%. The four barriers for electrons all join silicon to alloys with at most 35% germanium, so those in germanium-rich or tin alloys are unchecked, as are junctions of germanium with its tin alloys, the (110) face and the gaps.", "properties": {"barrier for holes": {"bar": "met", "least_change_taken_as_resolved": "0.2 eV"}, "barrier for electrons": {"bar": "missed, with only four measured junctions against the six needed, though those were 0.05 eV off on average", "least_change_taken_as_resolved": "0.2 eV"}}}, "limits": "The atoms are at rest and the interfaces abrupt. Each layer is taken as coherent and uniform, whether or not it could be grown so. This method's gaps are mostly too small, by up to about 0.3 eV in cubic III–V compounds, 0.5 in cubic II–VI ones and 0.9 in ZnO, so it can close a narrow gap that is really open. Against the centre of the top levels in cells of 256 atoms, in r²SCAN without spin–orbit coupling, an alloy's valence edge was mostly within 0.04 eV, but up to 0.12 too low in alloys of very unlike anions, whose highest, partly localised level lay up to 0.18 above it. The small cell also mixes the valleys, so the conduction edge can lie 0.3 eV above the cell's lowest level, and is then uncertain by about 0.1.", "definition": "A barrier is the step in energy that a carrier meets in passing from the first layer into the second, as the mean of the superlattice's two interfaces. For electrons it is the second layer's conduction edge less the first's, and for holes the first layer's valence edge less the second's.", "barriers_eV": {"HSE06": {"electrons": -0.121, "holes": 0.07}, "HSE06 with spin–orbit coupling": {"electrons": -0.121, "holes": 0.071}}, "alignment_as_calculated": "of type II, with electrons in the second layer and holes in the first, whose edges lie 0.77 eV apart, though its smaller barrier is near enough to zero for the method's error to change the type", "first_layer": {"material": "Si0.6875Ge0.3125", "cell": "one special quasirandom structure of 32 atoms", "unstrained_a_by_Vegards_law_A": 5.5, "mean_strain_in_plane_percent": -1.24, "strain_along_growth_axis_percent": 0.69, "mean_tensile_stress_in_plane_GPa": -2.0, "mean_bond_lengths_A": {"Ge–Ge": 2.417, "Si–Ge": 2.381, "Si–Si": 2.345}, "band_gap_eV": {"HSE06": 0.94, "HSE06 with spin–orbit coupling": 0.896}, "HSE06_valleys_above_conduction_edge_eV": {"Δ": [0.0, 0.0, 0.15], "X": [0.12, 0.11, 0.25], "L": [0.8, 0.81, 0.81, 0.8], "Γ": [2.15]}, "splitting_of_top_two_valence_bands_from_its_parents_under_this_strain_eV": 0.064, "small_cells_own_highest_level_above_the_valence_edge_eV": -0.001, "structure_before_relaxing": {"cell_A": [[7.682, 0.0, 0.0], [0.0, 7.682, 0.0], [0.0, 0.0, 11.129]], "symbols": ["Si", "Si", "Ge", "Si", "Ge", "Si", "Si", "Si", "Si", "Si", "Si", "Si", "Si", "Ge", "Si", "Si", "Ge", "Si", "Ge", "Si", "Si", "Si", "Si", "Si", "Si", "Ge", "Ge", "Ge", "Ge", "Ge", "Si", "Si"], "positions_A": [[0.0, 0.0, 0.696], [1.92, 0.0, 2.087], [1.92, 1.92, 3.478], [0.0, 1.92, 4.869], [0.0, 0.0, 6.26], [1.92, 0.0, 7.651], [1.92, 1.92, 9.043], [0.0, 1.92, 10.434], [0.0, 3.841, 0.696], [1.92, 3.841, 2.087], [1.92, 5.762, 3.478], [0.0, 5.762, 4.869], [0.0, 3.841, 6.26], [1.92, 3.841, 7.651], [1.92, 5.762, 9.043], [0.0, 5.762, 10.434], [3.841, 0.0, 0.696], [5.762, 0.0, 2.087], [5.762, 1.92, 3.478], [3.841, 1.92, 4.869], [3.841, 0.0, 6.26], [5.762, 0.0, 7.651], [5.762, 1.92, 9.043], [3.841, 1.92, 10.434], [3.841, 3.841, 0.696], [5.762, 3.841, 2.087], [5.762, 5.762, 3.478], [3.841, 5.762, 4.869], [3.841, 3.841, 6.26], [5.762, 3.841, 7.651], [5.762, 5.762, 9.043], [3.841, 5.762, 10.434]]}, "structure_after_relaxing": {"cell_A": [[7.682, 0.0, 0.0], [0.0, 7.682, 0.0], [0.0, 0.0, 11.075]], "symbols": ["Si", "Si", "Ge", "Si", "Ge", "Si", "Si", "Si", "Si", "Si", "Si", "Si", "Si", "Ge", "Si", "Si", "Ge", "Si", "Ge", "Si", "Si", "Si", "Si", "Si", "Si", "Ge", "Ge", "Ge", "Ge", "Ge", "Si", "Si"], "positions_A": [[0.004, 0.001, 0.683], [1.889, -0.02, 2.068], [1.917, 1.92, 3.451], [0.005, 1.936, 4.865], [0.007, -0.003, 6.252], [1.94, 0.004, 7.65], [1.914, 1.896, 9.023], [0.007, 1.907, 10.388], [0.027, 3.84, 0.651], [1.919, 3.86, 2.045], [1.892, 5.761, 3.428], [0.029, 5.745, 4.845], [0.005, 3.844, 6.205], [1.888, 3.838, 7.645], [1.917, 5.787, 9.018], [0.003, 5.776, 10.384], [3.837, -0.004, 0.689], [5.793, 0.004, 2.048], [5.765, 1.894, 3.474], [3.836, 1.886, 4.861], [3.834, 0.021, 6.273], [5.742, 0.0, 7.646], [5.768, 1.901, 9.028], [3.833, 1.936, 10.369], [3.811, 3.844, 0.655], [5.76, 3.836, 2.023], [5.791, 5.785, 3.45], [3.811, 5.799, 4.839], [3.839, 3.821, 6.224], [5.796, 3.842, 7.639], [5.765, 5.783, 9.023], [3.837, 5.745, 10.363]]}}, "second_layer": {"material": "Si0.9375Sn0.0625", "cell": "one special quasirandom structure of 32 atoms", "unstrained_a_by_Vegards_law_A": 5.5, "mean_strain_in_plane_percent": -1.24, "strain_along_growth_axis_percent": 0.89, "mean_tensile_stress_in_plane_GPa": -2.2, "mean_bond_lengths_A": {"Si–Si": 2.35, "Si–Sn": 2.513}, "band_gap_eV": {"HSE06": 0.889, "HSE06 with spin–orbit coupling": 0.846}, "HSE06_valleys_above_conduction_edge_eV": {"Δ": [0.0, 0.0, 0.15], "X": [0.14, 0.12, 0.23], "L": [1.04, 1.06, 1.06, 1.04], "Γ": [2.07]}, "splitting_of_top_two_valence_bands_from_its_parents_under_this_strain_eV": 0.062, "small_cells_own_highest_level_above_the_valence_edge_eV": 0.03, "structure_before_relaxing": {"cell_A": [[7.682, 0.0, 0.0], [0.0, 7.682, 0.0], [0.0, 0.0, 11.129]], "symbols": ["Si", "Si", "Si", "Si", "Si", "Si", "Si", "Si", "Si", "Si", "Si", "Si", "Si", "Si", "Si", "Si", "Si", "Si", "Si", "Si", "Si", "Sn", "Si", "Si", "Si", "Si", "Si", "Si", "Si", "Si", "Si", "Sn"], "positions_A": [[0.0, 0.0, 0.696], [1.92, 0.0, 2.087], [1.92, 1.92, 3.478], [0.0, 1.92, 4.869], [0.0, 0.0, 6.26], [1.92, 0.0, 7.651], [1.92, 1.92, 9.043], [0.0, 1.92, 10.434], [0.0, 3.841, 0.696], [1.92, 3.841, 2.087], [1.92, 5.762, 3.478], [0.0, 5.762, 4.869], [0.0, 3.841, 6.26], [1.92, 3.841, 7.651], [1.92, 5.762, 9.043], [0.0, 5.762, 10.434], [3.841, 0.0, 0.696], [5.762, 0.0, 2.087], [5.762, 1.92, 3.478], [3.841, 1.92, 4.869], [3.841, 0.0, 6.26], [5.762, 0.0, 7.651], [5.762, 1.92, 9.043], [3.841, 1.92, 10.434], [3.841, 3.841, 0.696], [5.762, 3.841, 2.087], [5.762, 5.762, 3.478], [3.841, 5.762, 4.869], [3.841, 3.841, 6.26], [5.762, 3.841, 7.651], [5.762, 5.762, 9.043], [3.841, 5.762, 10.434]]}, "structure_after_relaxing": {"cell_A": [[7.682, 0.0, 0.0], [0.0, 7.682, 0.0], [0.0, 0.0, 11.097]], "symbols": ["Si", "Si", "Si", "Si", "Si", "Si", "Si", "Si", "Si", "Si", "Si", "Si", "Si", "Si", "Si", "Si", "Si", "Si", "Si", "Si", "Si", "Sn", "Si", "Si", "Si", "Si", "Si", "Si", "Si", "Si", "Si", "Sn"], "positions_A": [[0.002, 0.002, 0.692], [1.902, 0.019, 2.108], [1.901, 1.94, 3.468], [0.016, 1.938, 4.826], [0.109, 0.015, 6.114], [1.897, 0.024, 7.591], [1.916, 1.925, 9.017], [0.019, 1.939, 10.433], [0.024, 3.839, 0.718], [1.903, 3.825, 2.11], [1.92, 5.743, 3.444], [0.017, 5.739, 4.826], [0.002, 3.817, 6.218], [1.902, 3.822, 7.6], [1.808, 5.765, 8.906], [0.031, 5.742, 10.426], [3.842, 0.115, 0.794], [5.782, 0.019, 2.108], [5.78, 1.921, 3.492], [3.822, 1.939, 4.828], [3.726, -0.001, 6.142], [5.775, 0.021, 7.607], [5.758, 2.033, 9.127], [3.817, 1.944, 10.442], [3.826, 3.732, 0.822], [5.784, 3.824, 2.11], [5.761, 5.762, 3.468], [3.822, 5.741, 4.828], [3.839, 3.839, 6.244], [5.781, 3.81, 7.608], [5.885, 5.638, 9.017], [3.82, 5.748, 10.427]]}}, "superlattice_before_relaxing": {"cell_A": [[7.682, 0.0, 0.0], [0.0, 7.682, 0.0], [0.0, 0.0, 33.259]], "symbols": ["Si", "Si", "Ge", "Si", "Ge", "Si", "Si", "Si", "Si", "Si", "Si", "Si", "Si", "Ge", "Si", "Si", "Ge", "Si", "Ge", "Si", "Si", "Si", "Si", "Si", "Si", "Ge", "Ge", "Ge", "Ge", "Ge", "Si", "Si", "Si", "Si", "Ge", "Si", "Si", "Si", "Si", "Si", "Ge", "Si", "Ge", "Si", "Si", "Ge", "Ge", "Ge", "Si", "Si", "Si", "Si", "Si", "Si", "Si", "Si", "Si", "Si", "Si", "Si", "Si", "Si", "Si", "Si", "Si", "Si", "Si", "Si", "Si", "Sn", "Si", "Si", "Si", "Si", "Si", "Si", "Si", "Si", "Si", "Sn", "Si", "Si", "Si", "Si", "Si", "Si", "Si", "Si", "Si", "Si", "Si", "Si", "Si", "Si", "Si", "Si"], "positions_A": [[0.004, 0.001, 0.683], [1.889, 7.662, 2.068], [1.917, 1.92, 3.451], [0.005, 1.936, 4.865], [0.007, 7.679, 6.252], [1.94, 0.004, 7.65], [1.914, 1.896, 9.023], [0.007, 1.907, 10.388], [0.027, 3.84, 0.651], [1.919, 3.86, 2.045], [1.892, 5.761, 3.428], [0.029, 5.745, 4.845], [0.005, 3.844, 6.205], [1.888, 3.838, 7.645], [1.917, 5.787, 9.018], [0.003, 5.776, 10.384], [3.837, 7.678, 0.689], [5.793, 0.004, 2.048], [5.765, 1.894, 3.474], [3.836, 1.886, 4.861], [3.834, 0.021, 6.273], [5.742, 0.0, 7.646], [5.768, 1.901, 9.028], [3.833, 1.936, 10.369], [3.811, 3.844, 0.655], [5.76, 3.836, 2.023], [5.791, 5.785, 3.45], [3.811, 5.799, 4.839], [3.839, 3.821, 6.224], [5.796, 3.842, 7.639], [5.765, 5.783, 9.023], [3.837, 5.745, 10.363], [0.004, 0.001, 11.758], [1.889, 7.662, 13.143], [1.917, 1.92, 14.526], [0.005, 1.936, 15.94], [0.027, 3.84, 11.727], [1.919, 3.86, 13.121], [1.892, 5.761, 14.504], [0.029, 5.745, 15.92], [3.837, 7.678, 11.764], [5.793, 0.004, 13.123], [5.765, 1.894, 14.549], [3.836, 1.886, 15.936], [3.811, 3.844, 11.731], [5.76, 3.836, 13.099], [5.791, 5.785, 14.525], [3.811, 5.799, 15.914], [0.002, 0.002, 17.305], [1.902, 0.019, 18.721], [1.901, 1.94, 20.081], [0.016, 1.938, 21.439], [0.109, 0.015, 22.727], [1.897, 0.024, 24.204], [1.916, 1.925, 25.63], [0.019, 1.939, 27.046], [0.024, 3.839, 17.331], [1.903, 3.825, 18.723], [1.92, 5.743, 20.057], [0.017, 5.739, 21.439], [0.002, 3.817, 22.831], [1.902, 3.822, 24.214], [1.808, 5.765, 25.519], [0.031, 5.742, 27.039], [3.842, 0.115, 17.407], [5.782, 0.019, 18.721], [5.78, 1.921, 20.105], [3.822, 1.939, 21.441], [3.726, 7.681, 22.755], [5.775, 0.021, 24.22], [5.758, 2.033, 25.74], [3.817, 1.944, 27.055], [3.826, 3.732, 17.435], [5.784, 3.824, 18.723], [5.761, 5.762, 20.081], [3.822, 5.741, 21.441], [3.839, 3.839, 22.857], [5.781, 3.81, 24.221], [5.885, 5.638, 25.63], [3.82, 5.748, 27.04], [0.002, 0.002, 28.402], [1.902, 0.019, 29.818], [1.901, 1.94, 31.178], [0.016, 1.938, 32.536], [0.024, 3.839, 28.428], [1.903, 3.825, 29.821], [1.92, 5.743, 31.154], [0.017, 5.739, 32.537], [3.842, 0.115, 28.505], [5.782, 0.019, 29.818], [5.78, 1.921, 31.203], [3.822, 1.939, 32.538], [3.826, 3.732, 28.533], [5.784, 3.824, 29.82], [5.761, 5.762, 31.178], [3.822, 5.741, 32.539]]}, "superlattice_after_relaxing": {"cell_A": [[7.682, 0.0, 0.0], [0.0, 7.682, 0.0], [0.0, 0.0, 33.259]], "symbols": ["Si", "Si", "Ge", "Si", "Ge", "Si", "Si", "Si", "Si", "Si", "Si", "Si", "Si", "Ge", "Si", "Si", "Ge", "Si", "Ge", "Si", "Si", "Si", "Si", "Si", "Si", "Ge", "Ge", "Ge", "Ge", "Ge", "Si", "Si", "Si", "Si", "Ge", "Si", "Si", "Si", "Si", "Si", "Ge", "Si", "Ge", "Si", "Si", "Ge", "Ge", "Ge", "Si", "Si", "Si", "Si", "Si", "Si", "Si", "Si", "Si", "Si", "Si", "Si", "Si", "Si", "Si", "Si", "Si", "Si", "Si", "Si", "Si", "Sn", "Si", "Si", "Si", "Si", "Si", "Si", "Si", "Si", "Si", "Sn", "Si", "Si", "Si", "Si", "Si", "Si", "Si", "Si", "Si", "Si", "Si", "Si", "Si", "Si", "Si", "Si"], "positions_A": [[0.001, -0.011, 0.669], [1.892, 7.657, 2.05], [1.919, 1.919, 3.439], [0.006, 1.937, 4.86], [0.007, 7.68, 6.256], [1.94, 0.006, 7.66], [1.913, 1.896, 9.039], [0.008, 1.904, 10.408], [0.029, 3.854, 0.654], [1.927, 3.867, 2.037], [1.897, 5.764, 3.426], [0.03, 5.746, 4.843], [0.006, 3.844, 6.207], [1.886, 3.838, 7.656], [1.917, 5.788, 9.033], [0.004, 5.78, 10.403], [3.843, 7.677, 0.664], [5.791, -0.001, 2.038], [5.765, 1.895, 3.464], [3.836, 1.884, 4.859], [3.834, 0.025, 6.282], [5.743, 0.002, 7.657], [5.769, 1.9, 9.045], [3.833, 1.938, 10.388], [3.811, 3.848, 0.627], [5.754, 3.842, 2.013], [5.787, 5.787, 3.45], [3.811, 5.803, 4.847], [3.838, 3.819, 6.231], [5.798, 3.842, 7.65], [5.765, 5.785, 9.039], [3.837, 5.745, 10.383], [0.007, 0.002, 11.789], [1.893, 7.664, 13.18], [1.915, 1.926, 14.566], [0.0, 1.918, 15.989], [0.028, 3.841, 11.741], [1.912, 3.859, 13.146], [1.889, 5.755, 14.537], [0.025, 5.762, 15.963], [3.835, 7.679, 11.786], [5.788, 0.005, 13.15], [5.766, 1.895, 14.581], [3.84, 1.913, 15.978], [3.811, 3.844, 11.757], [5.767, 3.835, 13.122], [5.794, 5.785, 14.552], [3.814, 5.767, 15.945], [0.009, -0.007, 17.344], [1.922, -0.003, 18.722], [1.929, 1.952, 20.033], [0.018, 1.944, 21.379], [0.109, 0.027, 22.696], [1.893, 0.028, 24.188], [1.916, 1.924, 25.62], [0.022, 1.942, 27.036], [-0.009, 3.846, 17.326], [1.924, 3.841, 18.657], [1.922, 5.725, 20.049], [0.019, 5.733, 21.433], [0.001, 3.805, 22.809], [1.898, 3.817, 24.2], [1.806, 5.765, 25.503], [0.034, 5.739, 27.029], [3.831, 0.013, 17.354], [5.76, -0.009, 18.706], [5.751, 1.92, 20.064], [3.82, 1.942, 21.431], [3.722, 7.682, 22.743], [5.778, 0.024, 24.207], [5.758, 2.036, 25.736], [3.813, 1.95, 27.051], [3.85, 3.826, 17.327], [5.758, 3.847, 18.706], [5.757, 5.759, 20.089], [3.818, 5.735, 21.441], [3.84, 3.836, 22.853], [5.784, 3.805, 24.209], [5.886, 5.634, 25.62], [3.817, 5.743, 27.036], [0.001, 0.003, 28.386], [1.898, 0.023, 29.799], [1.887, 1.906, 31.207], [0.006, 1.916, 32.593], [0.037, 3.838, 28.426], [1.892, 3.82, 29.862], [1.915, 5.777, 31.162], [0.0, 5.768, 32.536], [3.845, 0.12, 28.496], [5.789, 0.026, 29.809], [5.797, 1.926, 31.204], [3.836, 1.935, 32.523], [3.812, 3.729, 28.547], [5.793, 3.819, 29.805], [5.769, 5.759, 31.15], [3.842, 5.749, 32.508]]}, "run_times": ["r²SCAN+rVV10 relaxation of a strained layer in VASP, 2 runs (32 atoms): 824 to 845 s each on 16 vCPUs (AMD EPYC, Intel Xeon).", "r²SCAN and HSE06 levels of a strained layer in VASP, 2 runs (32 atoms): 352 to 1,173 s each on 16 vCPUs (AMD EPYC, Intel Xeon).", "r²SCAN levels of a strained layer, without and with spin–orbit coupling, in VASP, 2 runs (32 atoms): 290 to 397 s each on 16 vCPUs (Intel Xeon).", "r²SCAN relaxation of the superlattice in VASP (96 atoms): 900 s on 60 vCPUs (AMD EPYC)."]}